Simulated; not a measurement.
{"formula": "SrCo4In2Ge4", "space_group": "I-42m", "property": "band gap under pressure", "method": {"name": "r²SCAN, from cells of slightly less and more volume with the shape and atoms relaxed, at 0 K", "program": "dft", "known_error": "In our tests of r²SCAN on nine mostly stiff crystals without moments, the gap's dE/d ln V was on average 1.0 eV from the measured one and its dE/dP 7 meV per GPa, though a soft crystal's error per GPa can be many times that."}, "notes": ["The remaining notes are on the crystal's structure and ground state.", "r²SCAN puts the magnetic metals Cr, Fe and Co too low in energy beside many of their compounds, so one that has been made can seem unstable, most of all where that element is among its competing phases.", "In an intermetallic compound, boride, carbide or silicide of a transition metal, the gap in r²SCAN can be too wide as well as too narrow."], "caution": "Some of these results are doubtful; see the notes after them.", "values": {"gap_slope_with_pressure_meV_per_GPa": 8.1, "gap_slope_with_log_volume_eV": -0.97, "least_direct_gap_slope_with_log_volume_eV": -0.73, "hydrostatic_bulk_modulus_GPa": 119}, "structure": {"cell": {"a": 6.658, "c": 8.243}, "sites": [["Sr", "2a", 0, 0, 0], ["Co", "8i", 0.1466, 0.1466, 0.399], ["In", "4c", 0, 0.5, 0], ["Ge", "8i", 0.1888, 0.1888, 0.6938]], "relaxed_in": "r²SCAN", "starting_structure": "a calculated one, made by putting other elements into a structure from the Materials Project or the Crystallography Open Database and relaxing it with the learned potential PET-OMat"}, "ground_state": {"method": "r²SCAN", "program": "dft", "energy_above_hull_meV_per_atom": 27, "band_gap_eV": 0.27, "magnetic_order": "none"}, "notes_on_the_results": {"notes": ["With 1% less and more volume (steps of 0.01 in ln V), and the shape and atoms relaxed, the pressure changes by +1.22 and −1.17 GPa, which is a bulk modulus of 119 GPa. Each 1% of volume changes a by 0.36% and c by 0.29%.", "The r²SCAN gap changes by +10 meV when squeezed and by −10 meV when stretched, so dE/d ln V is −0.97 eV and dE/dP is 8.1 meV per GPa.", "The least direct gap changes by +7 meV when squeezed and by −7 meV when stretched, so its dE/d ln V is −0.73 eV and its dE/dP is 6.1 meV per GPa.", "A slope of under 1 eV in the volume is within the method's error, so even its sign is unsure."]}, "run_times": {"this_property": ["r²SCAN relaxation in a fixed cell, 4 runs (11 atoms, 192 k-points): from 10 s (2 steps) to 17 s (4 steps) on 16 vCPUs (AMD EPYC), summing to 51 s.", "r²SCAN relaxation in a fixed cell (11 atoms, 192 k-points, 2 steps): 27 s on 4 vCPUs (AMD EPYC).", "r²SCAN single point with band energies, 3 runs (11 atoms, 5×5×5 k-mesh, bands at 96 k-points): 35 to 37 s each on 4 vCPUs (AMD EPYC), summing to 1.8 min.", "Together these used 23 vCPU-minutes."]}}